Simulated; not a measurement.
{"material": "A free film of wurtzite (P6₃mc) AlN with (11-20) faces, 10 layers of cations thick, at its crystal's own lattice, bare", "series": ["A free film of AlN, about 1.5 nm thick, at its crystal's own lattice, bare. What changes is the phase and its face.", "A free film of a compound in the phase wurtzite (P6₃mc) with (11-20) faces, 10 layers of cations thick, at its crystal's own lattice, bare. What changes is the compound.", "A free film of wurtzite (P6₃mc) AlN with (11-20) faces, at its crystal's own lattice, bare. What changes is the thickness.", "A free film of wurtzite (P6₃mc) AlN with (11-20) faces, 10 layers of cations thick, bare. What changes is the strain.", "A free film of wurtzite (P6₃mc) AlN with (11-20) faces, 10 layers of cations thick, at its crystal's own lattice, with both faces ended alike. What changes is the ending."], "method": "Plane-wave PAW DFT in VASP 6.6.1, with static nuclei and a 600 eV cutoff, on a neutral periodic film of Al20N20 with 14 Å of vacuum and a dipole correction. It was cut from the crystal's r²SCAN+rVV10 structure (indexed on a cell of 3.102, 3.102 and 4.970 Å at 90.0°, 90.0° and 120.0°), with a face of 4.970 × 5.372 Å at 90.0°. Energies are on a 2×3 k-mesh that is shifted off Γ. Levels are on a 4×4 one with Γ, which can miss a band's edge, and so are HSE06's energies, as differences from r²SCAN+rVV10's. One-shot HSE06 is HSE06's energy and levels on r²SCAN+rVV10's orbitals, without self-consistency. There is no vibrational energy, substrate or electrode. The learned potential PET-MAD, with an electrostatic term of ours, relaxed 154 arrangements of a face on 1 cut between the layers of cations, with the inside held, and then 10 whole films. With its steps, r²SCAN+rVV10 relaxed 1 structure. No larger cell was searched, and no other phase unless the film fell into it. Every atom was free, with no symmetry. The other functionals' values are single points on that structure and on its crystal's. By our own marks, a film keeps its phase if at most a twentieth of its middle layers' bonds break, as few are new, and as vectors they lie within 0.28 Å of the crystal's on average. A bond that moves by over 1.2 Å counts as broken.", "known_errors": ["r²SCAN+rVV10's bare surface energies, as means over Wulff shapes, against 17 measured on oxides, nearly all by calorimetry on powders: 28% off on average (our mark is 25%), and 7 are too large in size; the changes between them are 79% off (mark 50%), and 37 of 49 go the right way. This missed our marks. The measurements disagree too: monoclinic ZrO2 has 3.45 J/m² by its heat of solution (Radha et al., 2009), and 1.93 by that of adsorbing water (Drazin and Castro, 2015).", "r²SCAN+rVV10's shifts of the outer atoms, against 18 from diffraction on TiO2, Al2O3, MgO and ZnO: 64% off on average (our mark is 40%), and 12 are too large in size; 16 of 18 have the right sign. This missed our marks.", "The crystals' ionisation energies in HSE06, one-shot or self-consistent, against 9 from photoemission on oxides and GaN: 7% off on average (our mark is 10%), and 3 are too large in size; the changes between them are 71% off (mark 50%), and 24 of 27 go the right way. This missed our marks.", "A search with twice the effort, from another seed, found a lower form, by over 0.02 J/m², in 0 of 40 bare films that keep their phase. The largest gain was 0.00 J/m², or 0% of their mean surface energy.", "The records give the forms so found, but a film with no such start may have missed as much.", "In PBEsol, Quantum ESPRESSO's energies for each area differ from VASP's by 1.1% on average, in 82 of our bare films.", "On average over the 39 of our bare AlN films that had both, one-shot HSE06 differs from self-consistent HSE06 by 0.2% in the energy for each area, +0.12 eV (+1.9%) in the ionisation energy and +0.01 eV (+0.3%) in the gap."], "thickness_at_the_crystal's_density_nm": 1.55, "r²SCAN+rVV10_phase": "Of the 48 bonds that its middle has as cut, it has broken 0, and it has made 0 new. As vectors they lie 0.01 Å from the crystal's. The coordination there is 4.0. So it keeps its phase.", "energies": {"about": "The film's energy over that of its crystal, for the area of its two faces, so it's their mean.", "surface_energy_J_per_m2": {"r²SCAN+rVV10": 2.743, "r²SCAN": 2.542, "PBEsol": 2.444, "LDA": 2.581, "one-shot HSE06": 2.453, "spread_as_percent_of_the_main_value": 11}, "the_compound's_usual_phase": "wurtzite (P6₃mc)", "the_film's_energy_over_that_phase's_crystal_meV_per_cation": {"r²SCAN+rVV10": 457.1, "r²SCAN": 423.7, "PBEsol": 407.3, "LDA": 430.0, "one-shot HSE06": 408.7}}, "r²SCAN+rVV10_stress": {"about": "The film's stress beyond its crystal's, as the mean of its two faces. It's positive where a face would shrink, and x is along the cell's first axis.", "surface_stress_N_per_m": {"xx": -0.79, "yy": -0.78, "xy": 0.0}}, "r²SCAN+rVV10_polarisation": {"cations'_mean_shift_against_the_anions_along_x_y_and_the_normal_A": {"in_the_crystal": [0.588, 0.0, 0.0], "in_the_film's_middle": [0.588, 0.0, 0.0]}, "about_that_shift": "The film's is the crystal's, plus the mean change in each middle cation's offset from the centre of the 5 anions that are its nearest in the unstrained crystal.", "that_shift_in_the_middle_along_the_crystal's_as_percent_of_it": 100}, "levels_eV": {"the_top's_vacuum_over_the_bottom's": {"r²SCAN+rVV10": 0.0, "r²SCAN": 0.0, "PBEsol": 0.0, "LDA": 0.0}, "about_the_edges": "Against the vacuum beside each face. The film's own edges are its last filled and first empty levels, wherever in the film they lie. The crystal's edges are those of the bulk, placed by the mean potential at the middle layers' cations, so they leave out surface states and confinement.", "the_film's_own_edges": {"r²SCAN+rVV10": {"top": {"ionisation_energy": 6.11, "electron_affinity": 2.39}, "bottom": {"ionisation_energy": 6.1, "electron_affinity": 2.39}, "gap": 3.72}, "one-shot HSE06": {"top": {"ionisation_energy": 6.7, "electron_affinity": 2.25}, "bottom": {"ionisation_energy": 6.7, "electron_affinity": 2.24}, "gap": 4.45}}, "the_crystal's_edges": {"r²SCAN+rVV10": {"top": {"ionisation_energy": 6.22, "electron_affinity": 1.3}, "bottom": {"ionisation_energy": 6.22, "electron_affinity": 1.3}, "gap": 4.92}, "one-shot HSE06": {"top": {"ionisation_energy": 6.79, "electron_affinity": 1.19}, "bottom": {"ionisation_energy": 6.78, "electron_affinity": 1.19}, "gap": 5.6}}}, "r²SCAN+rVV10_structure": {"about": "Coordinations are Hoppe's effective ones, with their weighted bond lengths. An anion's charge is Bader's, with its hydrogens'. A face's anions are those down to 1.2 Å under its outer layer of cations.", "space_group_within_0.05_A": "Pca2_1", "its_cut_leaves_two_like_faces": true, "the_crystal": {"coordination": 4.0, "bond_A": 1.888, "bader_charge_e": 2.41, "anions": ["2 N on 4 cations at 1.89 Å, -2.41 e"]}, "layers_of_cations_from_the_top": {"coordination": [3.0, 4.0, 4.0, 4.0, 4.0, 4.0, 4.0, 4.0, 4.0, 3.0], "bond_A": [1.807, 1.883, 1.893, 1.887, 1.888, 1.888, 1.887, 1.893, 1.883, 1.807], "bader_charge_e": [2.35, 2.42, 2.41, 2.42, 2.42, 2.42, 2.42, 2.41, 2.42, 2.35]}, "spacings_between_them_A": [1.318, 1.611, 1.536, 1.557, 1.548, 1.557, 1.536, 1.611, 1.318], "their_changes_from_the_crystal's_percent": [-15.0, 3.9, -1.0, 0.4, -0.2, 0.4, -1.0, 3.9, -15.0], "each_face's_anions_and_any_foreign_ones_inside": {"top": ["2 N on 3 cations at 1.81 Å, -2.34 e"], "bottom": ["2 N on 3 cations at 1.81 Å, -2.34 e"]}, "cell_A": [[4.97, 0.0, 0.0], [0.0, 5.372, 0.0], [0.0, 0.0, 27.9]], "fractional_positions": {"N": "0.3747 0.8298 0.7498; 0.8747 0.1643 0.7498; 0.3800 0.3302 0.6948; 0.8800 0.6640 0.6948; 0.3829 0.8287 0.6392; 0.8829 0.1655 0.6392; 0.3824 0.3303 0.5833; 0.8824 0.6638 0.5833; 0.3826 0.8302 0.5278; 0.8826 0.1640 0.5278; 0.8826 0.6640 0.4722; 0.3825 0.3302 0.4722; 0.3824 0.8304 0.4167; 0.8823 0.1638 0.4167; 0.3829 0.3286 0.3608; 0.8829 0.6655 0.3608; 0.3799 0.8301 0.3052; 0.8799 0.1641 0.3052; 0.3746 0.3299 0.2503; 0.8746 0.6643 0.2502", "Al": "0.0191 0.8601 0.7435; 0.5191 0.1341 0.7435; 0.4986 0.6614 0.6963; 0.9987 0.3328 0.6963; 0.5007 0.1629 0.6386; 0.0007 0.8313 0.6386; 0.0007 0.3305 0.5835; 0.5007 0.6637 0.5835; 0.0010 0.8306 0.5277; 0.5010 0.1636 0.5277; 0.5010 0.6636 0.4723; 0.0009 0.3306 0.4723; 0.0007 0.8305 0.4165; 0.5007 0.1637 0.4165; 0.0006 0.3313 0.3614; 0.5007 0.6628 0.3614; 0.4986 0.1614 0.3037; 0.9986 0.8328 0.3037; 0.5190 0.6342 0.2564; 0.0190 0.3601 0.2564"}}, "run_times": ["a crystal's r²SCAN+rVV10 relaxation in VASP, with steps from PET-MAD (4 atoms): 162 s on 8 vCPUs (AMD EPYC).", "a search of the faces with the learned potential PET-MAD, 2 runs (40 atoms): 148 to 362 s each on 16 vCPUs (AMD EPYC, Intel Xeon).", "a film's r²SCAN+rVV10 relaxation in VASP, with steps from PET-MAD (40 atoms): 504 s on 16 vCPUs (AMD EPYC).", "a film's single points in VASP, in r²SCAN+rVV10, r²SCAN, PBEsol and the LDA, with Bader's charges by critic2 (40 atoms): 481 s on 16 vCPUs (AMD EPYC).", "a film's one-shot HSE06 single point in VASP, after one in r²SCAN+rVV10 (40 atoms): 622 s on 16 vCPUs (AMD EPYC).", "a crystal's single points in VASP, in r²SCAN+rVV10, r²SCAN, PBEsol and the LDA, with Bader's charges by critic2, 2 runs (4 atoms): 127 to 229 s each on 8 vCPUs (AMD EPYC, Intel Xeon).", "a crystal's one-shot HSE06 single point in VASP, after one in r²SCAN+rVV10, 2 runs (4 atoms): 73 to 125 s each on 8 vCPUs (AMD EPYC, Intel Xeon)."]}